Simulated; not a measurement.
{"material": "Ru(0001) on YF₃(111) (β-YF₃ structure)", "family": "metal films on oxides and halides", "design": {"metal": "Ru(0001)", "substrate": "YF3(111)"}, "interface": "Ru(0001) on YF₃(111) (β-YF₃ structure)", "metal_structure": "hcp", "model": "A clean film on a clean face, at 0 K. It is strained to a common cell with at least six of its atoms to a layer, and never to a smaller one or a multiple of that, even where the two lattices match, so it usually meets the face at many different sites. The work of adhesion is the work to part them, or twice the metal's surface energy if that is less. The contact angle follows from it by the Young–Dupré equation.", "method": "r²SCAN+rVV10 with PAW at 450 eV, in the DFT code. The learned potential PET-MAD searched for the face's reconstruction and the film's placing, and DFT relaxed the lowest that it found, with the ceramic's lower half held and the film's outer layers rigid. There is no dipole correction. Each material's crystal and surface energy, and an insulator's band edges, were calculated once beforehand, and aren't among this design's timed runs.", "check_against_measurements": {"summary": "The work of adhesion was compared with published wetting, mostly read at second hand (Harding 1970, Ogino 1973, Li 1992, Gladkikh 2015, and others). Nearly all is of liquid drops, whose works were divided by 0.78, the median ratio of the liquids' measured tensions to the calculated surface energies. On 46 pairs, changes were 0.73 J/m² off, against 0.84 for predicting none, but changes of substrate alone were no better than predicting none, and Fe, Co and Ni on silica came out about 1 J/m² too low. So the least change is supported only for a change of metal. A single contact angle, fitted to all pairs, does better, at 0.60. Pairs that reacted in the laboratory were left out, though some are allowed here, such as Ti on MgO. The angle was not scored, and the height and the barrier are unchecked. Three pairs that were found later, on Y₂O₃ and BaTiO₃, were missed by 0.4 to 0.6 J/m², and leave those figures nearly as they are. Only 16 of the listed crystals were compared, so the rest are unchecked, as are films of Sb, Bi and compounds.", "properties": {"work of adhesion": {"bar": "missed, with an error in a change of 0.73 J/m² where at most 0.45 was allowed, and 73% of signs right where 80% were needed", "least_change_taken_as_resolved": "0.8 J/m²"}}, "failed": {"a work of adhesion's change between two substrates": "an error in a change of 0.68 J/m², against a bar of 0.45 and 0.60 for predicting no change"}}, "known_limit": "The work to part is the strained film's, while the metal's surface energy is the unstrained one. The contact angle, the cap on the work of adhesion and any interface energy therefore mix the two, and may be biased where the strain changes the film's area by over 5%, as it does in this cell. The size of that bias wasn't calculated.", "work_of_adhesion_J_per_m2": 0.78, "work_to_part_J_per_m2": 0.78, "work_to_part_before_sides_relax_J_per_m2": 1.04, "work_to_part_by_PET_MAD_J_per_m2": 0.42, "given_back_as_sides_relax_J_per_m2": {"film": 0.04, "ceramic": 0.23}, "contact_angle_degrees": 140, "metal_surface_energy_J_per_m2": 3.24, "ceramic_surface_energy_mean_of_both_faces_J_per_m2": 0.97, "first_layer_above_highest_ceramic_atom_angstrom": 2.05, "first_layer_to_nearest_ceramic_atom": {"Ru–F": {"least_angstrom": 2.2, "mean_angstrom": 2.81, "film_atoms": 18, "film_atoms_near_the_least": 7, "near_means_within_angstrom": 0.35}, "Ru–Y": {"least_angstrom": 2.98, "mean_angstrom": 3.68, "film_atoms": 18, "film_atoms_near_the_least": 2, "near_means_within_angstrom": 0.35}}, "in_the_top_angstrom_of_a_cell_of_the_bare_face": "4 F", "area_angstrom2": 119.0, "film_principal_strains": [0.0611, -0.0095], "angle_as_laid_between_film_shortest_in_plane_bond_and_face_shortest_repeat_degrees": 9.0, "k_mesh": [3, 2, 1], "electron_barrier_with_HSE06_edges_eV": 4.14, "ceramic_HSE06_gap_on_its_mesh_eV": 10.32, "barrier_range_over_the_middle_atoms_eV": 0.89, "barrier_definition": "The bulk's HSE06 conduction edge, lined up on the electrostatic potential at the slab's middle atoms, less the slab's r²SCAN+rVV10 Fermi level. The range is the span of those atoms' line-ups. That span is between single sites of a thin, relaxed slab, and isn't the mean's error. In 173 test designs the innermost atoms alone moved the mean by at most about 0.25 eV.", "bulk_HSE06_and_r2SCAN_edges_seconds_on_16_CPUs": 31, "crystals": ["YF₃ is indexed in Pnma, with a = 6.364 Å, b = 6.838 Å, c = 4.347 Å, as DFT relaxed it. It started from the Crystallography Open Database's entry 4124705, which PET-MAD relaxed first."], "structure_relaxed_by_PET_MAD": {"cell_angstrom": [[2.452, 7.723, 0.0], [-12.963, 7.723, 0.0], [0.0, 0.0, 28.605]], "elements": ["F", "F", "F", "F", "F", "F", "F", "F", "Y", "Y", "F", "F", "F", "F", "Y", "Y", "Y", "Y", "F", "F", "F", "F", "Y", "Y", "F", "F", "F", "F", "F", "F", "F", "F", "F", "F", "F", "F", "F", "F", "F", "F", "Y", "Y", "F", "F", "F", "F", "Y", "Y", "Y", "Y", "F", "F", "F", "F", "Y", "Y", "F", "F", "F", "F", "F", "F", "F", "F", "F", "F", "F", "F", "F", "F", "F", "F", "Y", "Y", "F", "F", "F", "F", "Y", "Y", "Y", "Y", "F", "F", "F", "F", "Y", "Y", "F", "F", "F", "F", "F", "F", "F", "F", "Ru", "Ru", "Ru", "Ru", "Ru", "Ru", "Ru", "Ru", "Ru", "Ru", "Ru", "Ru", "Ru", "Ru", "Ru", "Ru", "Ru", "Ru", "Ru", "Ru", "Ru", "Ru", "Ru", "Ru", "Ru", "Ru", "Ru", "Ru", "Ru", "Ru", "Ru", "Ru", "Ru", "Ru", "Ru", "Ru", "Ru", "Ru", "Ru", "Ru", "Ru", "Ru", "Ru", "Ru", "Ru", "Ru", "Ru", "Ru", "Ru", "Ru", "Ru", "Ru", "Ru", "Ru", "Ru", "Ru", "Ru", "Ru", "Ru", "Ru", "Ru", "Ru", "Ru", "Ru", "Ru", "Ru", "Ru", "Ru", "Ru", "Ru", "Ru", "Ru"], "positions_angstrom": [[-0.987, 6.795, 5.5], [-8.694, 6.795, 5.5], [-4.202, 9.052, 5.818], [-11.909, 9.052, 5.818], [-0.97, 3.662, 6.091], [-6.226, 11.386, 6.091], [-3.184, 5.338, 6.112], [-8.44, 13.062, 6.112], [-2.946, 7.451, 6.529], [-10.653, 7.451, 6.529], [-5.092, 3.462, 6.693], [-10.348, 11.185, 6.693], [-1.115, 8.984, 6.56], [-8.822, 8.984, 6.56], [0.453, 7.324, 7.004], [-7.254, 7.324, 7.004], [-2.931, 3.373, 7.166], [-8.186, 11.096, 7.166], [-1.232, 1.601, 7.388], [-6.487, 9.324, 7.388], [-5.026, 6.955, 7.369], [-10.282, 14.678, 7.369], [0.62, 2.959, 7.475], [-4.636, 10.682, 7.475], [0.86, 5.274, 7.773], [-6.847, 5.274, 7.773], [-1.487, 6.739, 8.098], [-9.194, 6.739, 8.098], [-3.244, 8.944, 8.188], [-10.951, 8.944, 8.188], [-1.248, 3.982, 8.595], [-6.503, 11.705, 8.595], [-3.598, 4.926, 8.676], [-8.853, 12.649, 8.676], [0.817, 7.484, 9.17], [-6.89, 7.484, 9.17], [-3.288, 2.166, 9.217], [-8.543, 9.89, 9.217], [-5.745, 3.548, 9.325], [-11.0, 11.272, 9.325], [-5.464, 5.787, 9.659], [-10.72, 13.51, 9.659], [0.08, 1.859, 9.786], [-5.176, 9.582, 9.786], [-3.614, 7.111, 9.885], [-11.321, 7.111, 9.885], [-1.919, 5.578, 10.058], [-7.174, 13.301, 10.058], [-2.995, 9.285, 10.39], [-10.696, 9.292, 10.381], [-1.278, 7.752, 10.616], [-8.993, 7.758, 10.611], [0.288, 5.266, 10.718], [-7.414, 5.273, 10.702], [-1.886, 1.391, 10.771], [-7.14, 9.125, 10.782], [-1.6, 3.587, 11.154], [-6.842, 11.329, 11.161], [-4.005, 4.947, 11.268], [-9.295, 12.694, 11.296], [1.924, 7.338, 11.35], [-5.729, 7.41, 11.335], [-1.291, 9.953, 11.849], [-9.004, 10.0, 11.798], [-3.615, 10.884, 11.972], [-11.342, 10.881, 11.942], [-1.64, 5.881, 12.329], [-9.322, 5.891, 12.303], [-3.39, 8.126, 12.361], [-11.125, 8.126, 12.345], [-0.55, 1.848, 12.703], [-5.765, 9.65, 12.721], [-0.233, 4.117, 12.927], [-5.448, 11.916, 12.915], [0.076, 7.874, 13.147], [-7.625, 7.981, 13.01], [1.635, 5.433, 13.182], [-6.023, 5.531, 13.003], [-4.329, 3.894, 13.314], [-9.602, 11.56, 13.338], [2.243, 7.511, 13.531], [-5.469, 7.602, 13.542], [-3.771, 6.076, 13.954], [-8.986, 13.719, 13.912], [-2.222, 3.694, 13.805], [-7.435, 11.489, 13.819], [-1.926, 7.462, 13.964], [-9.618, 7.459, 13.899], [-1.633, 9.65, 14.474], [-9.379, 9.607, 14.347], [-3.806, 11.404, 14.558], [-11.652, 11.054, 14.504], [-0.632, 5.597, 14.6], [-8.151, 5.844, 14.526], [-3.947, 8.662, 14.682], [-11.636, 8.363, 14.75], [-3.767, 19.145, 16.825], [-5.351, 14.009, 16.724], [-8.086, 13.548, 16.836], [-4.526, 16.594, 16.796], [-7.152, 16.116, 16.876], [-9.901, 15.791, 16.782], [-10.131, 23.024, 16.809], [-6.377, 18.678, 16.851], [-9.148, 18.451, 16.746], [-11.822, 17.854, 16.808], [-14.482, 17.418, 16.731], [-8.28, 20.964, 16.798], [-11.044, 20.502, 16.779], [-13.723, 20.042, 16.823], [-16.414, 19.542, 16.741], [-12.929, 22.552, 16.904], [-15.6, 22.093, 16.848], [-14.768, 24.615, 16.785], [-4.949, 12.465, 18.81], [-4.163, 15.026, 18.816], [-6.802, 14.546, 18.834], [-3.283, 17.582, 18.824], [-5.977, 17.132, 18.893], [-8.746, 16.824, 18.83], [-11.406, 16.303, 18.831], [-5.21, 19.727, 18.865], [-7.929, 19.358, 18.833], [-10.614, 18.905, 18.811], [-13.338, 18.452, 18.822], [-9.556, 14.227, 18.842], [-9.79, 21.45, 18.842], [-12.474, 21.003, 18.877], [-15.205, 20.551, 18.846], [-11.683, 23.634, 18.846], [-14.426, 23.186, 18.879], [-16.01, 17.993, 18.79], [-3.694, 19.157, 20.977], [-5.329, 14.008, 20.977], [-8.034, 13.579, 20.977], [-4.512, 16.582, 20.977], [-7.217, 16.153, 20.977], [-9.922, 15.724, 20.977], [-10.176, 23.018, 20.977], [-6.4, 18.728, 20.977], [-9.105, 18.298, 20.977], [-11.81, 17.869, 20.977], [-14.515, 17.44, 20.977], [-8.288, 20.873, 20.977], [-10.993, 20.444, 20.977], [-13.698, 20.015, 20.977], [-16.403, 19.586, 20.977], [-12.881, 22.589, 20.977], [-15.586, 22.16, 20.977], [-14.769, 24.734, 20.977], [-4.972, 12.435, 23.105], [-4.155, 15.009, 23.105], [-6.86, 14.58, 23.105], [-3.338, 17.583, 23.105], [-6.043, 17.154, 23.105], [-8.748, 16.725, 23.105], [-11.453, 16.296, 23.105], [-5.226, 19.729, 23.105], [-7.931, 19.3, 23.105], [-10.636, 18.871, 23.105], [-13.341, 18.442, 23.105], [-9.565, 14.151, 23.105], [-9.819, 21.445, 23.105], [-12.524, 21.016, 23.105], [-15.229, 20.587, 23.105], [-11.707, 23.59, 23.105], [-14.412, 23.161, 23.105], [-16.047, 18.012, 23.105]]}, "structure_relaxed_by_DFT": {"cell_angstrom": [[2.452, 7.723, 0.0], [-12.963, 7.723, 0.0], [0.0, 0.0, 28.605]], "elements": ["F", "F", "F", "F", "F", "F", "F", "F", "Y", "Y", "F", "F", "F", "F", "Y", "Y", "Y", "Y", "F", "F", "F", "F", "Y", "Y", "F", "F", "F", "F", "F", "F", "F", "F", "F", "F", "F", "F", "F", "F", "F", "F", "Y", "Y", "F", "F", "F", "F", "Y", "Y", "Y", "Y", "F", "F", "F", "F", "Y", "Y", "F", "F", "F", "F", "F", "F", "F", "F", "F", "F", "F", "F", "F", "F", "F", "F", "Y", "Y", "F", "F", "F", "F", "Y", "Y", "Y", "Y", "F", "F", "F", "F", "Y", "Y", "F", "F", "F", "F", "F", "F", "F", "F", "Ru", "Ru", "Ru", "Ru", "Ru", "Ru", "Ru", "Ru", "Ru", "Ru", "Ru", "Ru", "Ru", "Ru", "Ru", "Ru", "Ru", "Ru", "Ru", "Ru", "Ru", "Ru", "Ru", "Ru", "Ru", "Ru", "Ru", "Ru", "Ru", "Ru", "Ru", "Ru", "Ru", "Ru", "Ru", "Ru", "Ru", "Ru", "Ru", "Ru", "Ru", "Ru", "Ru", "Ru", "Ru", "Ru", "Ru", "Ru", "Ru", "Ru", "Ru", "Ru", "Ru", "Ru", "Ru", "Ru", "Ru", "Ru", "Ru", "Ru", "Ru", "Ru", "Ru", "Ru", "Ru", "Ru", "Ru", "Ru", "Ru", "Ru", "Ru", "Ru"], "positions_angstrom": [[-0.987, 6.795, 5.5], [-8.694, 6.795, 5.5], [-4.202, 9.052, 5.818], [-11.909, 9.052, 5.818], [-0.97, 3.662, 6.091], [-6.226, 11.386, 6.091], [-3.184, 5.338, 6.112], [-8.44, 13.062, 6.112], [-2.946, 7.451, 6.529], [-10.653, 7.451, 6.529], [-5.092, 3.462, 6.693], [-10.348, 11.185, 6.693], [-1.115, 8.984, 6.56], [-8.822, 8.984, 6.56], [0.453, 7.324, 7.004], [-7.254, 7.324, 7.004], [-2.931, 3.373, 7.166], [-8.186, 11.096, 7.166], [-1.232, 1.601, 7.388], [-6.487, 9.324, 7.388], [-5.026, 6.955, 7.369], [-10.282, 14.678, 7.369], [0.62, 2.959, 7.475], [-4.636, 10.682, 7.475], [0.86, 5.274, 7.773], [-6.847, 5.274, 7.773], [-1.487, 6.739, 8.098], [-9.194, 6.739, 8.098], [-3.244, 8.944, 8.188], [-10.951, 8.944, 8.188], [-1.248, 3.982, 8.595], [-6.503, 11.705, 8.595], [-3.598, 4.926, 8.676], [-8.853, 12.649, 8.676], [0.817, 7.484, 9.17], [-6.89, 7.484, 9.17], [-3.288, 2.166, 9.217], [-8.543, 9.89, 9.217], [-5.745, 3.548, 9.325], [-11.0, 11.272, 9.325], [-5.464, 5.787, 9.659], [-10.72, 13.51, 9.659], [0.08, 1.859, 9.786], [-5.176, 9.582, 9.786], [-3.614, 7.111, 9.885], [-11.321, 7.111, 9.885], [-1.919, 5.578, 10.058], [-7.174, 13.301, 10.058], [-2.988, 9.284, 10.396], [-10.694, 9.291, 10.387], [-1.28, 7.75, 10.585], [-8.994, 7.755, 10.583], [0.287, 5.269, 10.666], [-7.42, 5.272, 10.658], [-1.889, 1.372, 10.806], [-7.14, 9.11, 10.806], [-1.598, 3.578, 11.127], [-6.848, 11.323, 11.128], [-4.017, 4.936, 11.239], [-9.294, 12.674, 11.258], [1.94, 7.336, 11.333], [-5.723, 7.396, 11.307], [-1.296, 9.959, 11.825], [-9.006, 9.988, 11.79], [-3.626, 10.881, 11.945], [-11.345, 10.877, 11.915], [-1.627, 5.872, 12.289], [-9.322, 5.885, 12.265], [-3.381, 8.147, 12.33], [-11.113, 8.149, 12.319], [-0.546, 1.846, 12.686], [-5.771, 9.639, 12.677], [-0.234, 4.114, 12.91], [-5.455, 11.909, 12.892], [0.066, 7.887, 13.06], [-7.625, 7.969, 12.95], [1.639, 5.434, 13.112], [-6.049, 5.523, 12.969], [-4.352, 3.885, 13.298], [-9.612, 11.563, 13.312], [2.238, 7.511, 13.53], [-5.459, 7.593, 13.518], [-3.775, 6.07, 13.856], [-8.981, 13.728, 13.852], [-2.237, 3.697, 13.766], [-7.446, 11.472, 13.765], [-1.922, 7.453, 13.935], [-9.611, 7.459, 13.859], [-1.66, 9.649, 14.438], [-9.389, 9.608, 14.351], [-3.846, 11.39, 14.526], [-11.657, 11.076, 14.472], [-0.595, 5.593, 14.554], [-8.185, 5.818, 14.497], [-3.973, 8.676, 14.654], [-11.639, 8.384, 14.729], [-3.758, 19.161, 16.804], [-5.342, 14.018, 16.722], [-8.092, 13.559, 16.804], [-4.52, 16.571, 16.773], [-7.17, 16.144, 16.822], [-9.92, 15.767, 16.77], [-10.126, 23.023, 16.777], [-6.361, 18.698, 16.809], [-9.133, 18.401, 16.743], [-11.83, 17.861, 16.779], [-14.501, 17.434, 16.723], [-8.293, 20.941, 16.785], [-11.045, 20.52, 16.761], [-13.712, 20.054, 16.799], [-16.414, 19.557, 16.725], [-12.898, 22.562, 16.859], [-15.599, 22.118, 16.808], [-14.755, 24.632, 16.773], [-4.939, 12.447, 18.786], [-4.148, 15.033, 18.785], [-6.834, 14.584, 18.787], [-3.311, 17.601, 18.776], [-5.993, 17.147, 18.832], [-8.728, 16.796, 18.804], [-11.427, 16.323, 18.785], [-5.202, 19.74, 18.8], [-7.914, 19.338, 18.791], [-10.613, 18.897, 18.774], [-13.314, 18.456, 18.784], [-9.554, 14.196, 18.783], [-9.793, 21.468, 18.807], [-12.5, 21.034, 18.824], [-15.21, 20.572, 18.791], [-11.678, 23.622, 18.813], [-14.4, 23.174, 18.823], [-16.019, 18.015, 18.77], [-3.694, 19.162, 20.886], [-5.329, 14.013, 20.886], [-8.034, 13.584, 20.886], [-4.512, 16.587, 20.886], [-7.217, 16.158, 20.886], [-9.922, 15.729, 20.886], [-10.176, 23.023, 20.886], [-6.4, 18.732, 20.886], [-9.105, 18.303, 20.886], [-11.81, 17.874, 20.886], [-14.515, 17.445, 20.886], [-8.288, 20.878, 20.886], [-10.993, 20.449, 20.886], [-13.698, 20.02, 20.886], [-16.403, 19.591, 20.886], [-12.881, 22.594, 20.886], [-15.586, 22.165, 20.886], [-14.769, 24.739, 20.886], [-4.972, 12.44, 23.013], [-4.155, 15.014, 23.013], [-6.86, 14.585, 23.013], [-3.338, 17.588, 23.013], [-6.043, 17.159, 23.013], [-8.748, 16.73, 23.013], [-11.453, 16.301, 23.013], [-5.226, 19.734, 23.013], [-7.931, 19.305, 23.013], [-10.636, 18.876, 23.013], [-13.341, 18.446, 23.013], [-9.565, 14.156, 23.013], [-9.819, 21.45, 23.013], [-12.524, 21.021, 23.013], [-15.229, 20.592, 23.013], [-11.707, 23.595, 23.013], [-14.412, 23.166, 23.013], [-16.047, 18.017, 23.013]]}, "run_times": ["search of a film's placings with PET-MAD (168 atoms): 141 s on 16 vCPUs (AMD EPYC).", "r²SCAN+rVV10 relaxation of a slab, 5 runs (72 to 168 atoms): 93 to 504 s each on 16 vCPUs (AMD EPYC, Intel Xeon).", "r²SCAN+rVV10 levels of a slab (168 atoms): 116 s on 16 vCPUs (AMD EPYC)."]}